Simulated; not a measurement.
{"material": "YB₁₂ on GaP(001)", "family": "metallic compounds on III–V and II–VI semiconductors", "design": {"semiconductor": "GaP", "face": "(001)", "contact": "YB12"}, "name": "YB₁₂ on GaP(001)", "semiconductor": "GaP", "semiconductor_face": "(001)", "contact": "YB12", "contact_structure": "relaxed from COD 2310102", "contact_space_group": "Fm-3m", "spin": "none, so any magnetic order is left out", "terminating_element": null, "segregated_element": null, "method": "Periodic cells of alternating semiconductor and contact, each with two interfaces and its own orientation of the contact, which takes the strain. The learned potential PET-MAD chose each cell's endings and arrangement. Our DFT code then relaxed all but the semiconductor's middle in r²SCAN (PAW, 480 eV). A barrier joins r²SCAN's Fermi level to the bulk's HSE06 band edges through the electrostatic potential in that middle, with spin–orbit coupling in the valence edge. It and the interface energy are means of the cell's two interfaces. The interface energy is against the bulk semiconductor and the strained contact, whose strain energy is the learned potential's, at the chemical potentials given, which are in the middle of any range that is left free, and against the pure element for any added atoms. That with no reservoir has each cell at the potentials that favour it least, of those that the two crystals allow. A relaxation has settled once its forces are under 0.12 eV/Å and the next step promises under 0.03 eV, or once they are under 0.35 eV/Å and two steps have gained under 0.03 eV.", "check_against_measurements": {"summary": "This method failed its comparison with measurements on such contacts. Against 47 published barriers of cleanly laid contacts on III–V crystals, nearly all pure metals and two on an antimony-covered face, it was 0.30 eV off (root mean square), and 0.19 eV too low on average. The difference between two contacts on one crystal was 0.22 eV off, which is worse than the 0.17 eV of predicting none, though the difference between two semiconductors under one metal did beat that. These compounds, the ordered alloys and interface energies are unchecked. So these values are this method's, and aren't known to be a real contact's.", "properties": {}}, "notes": ["every interface is clean and at 0 K; the search lets the outer 3 to 4 Å of each crystal mix, which for a reactive metal can take up most or all of the contact, as that may be only 11 Å thick", "the search is short and can miss the lowest arrangement, and the barriers have no image lowering or band bending", "the k-mesh is shifted to leave out the zone's centre, so states at a band's very edge aren't sampled; a negative barrier means that the Fermi level lies in the band, and its size is rough", "VASP supplied the band edges' small steps from the k-mesh to the true extrema, and the spin–orbit shift"], "caution": "Some of these results are doubtful; see the notes after them.", "electron_barrier_eV": 1.04, "hole_barrier_eV": 1.19, "hse06_band_gap_eV": 2.23, "interface_energy_J_per_m2": 1.38, "interface_energy_with_no_reservoir_J_per_m2": 1.99, "values_are": "means over the cells", "cells_without_a_result": 0, "barrier_standard_error_eV": 0.38, "barrier_standard_error_is": "from these cells' scatter", "chemical_potentials_against_the_elements_eV": {"Ga": -0.53, "P": -0.53, "Y": -1.74, "B": -0.14}, "cells": [{"contact_face": "(100)", "contact_strains_percent": [2.9, 2.9], "area_angstrom2": 59.4, "formula": "B80Ga32P36Y8", "electron_barrier_eV": 0.66, "hole_barrier_eV": 1.57, "interface_energy_J_per_m2": 1.28, "k_mesh": [4, 4, 1], "largest_force_eV_per_angstrom": 0.071, "relaxation_settled": true, "thickest_mixed_layer_angstrom": 0.0, "contact_atoms": 88, "contact_atoms_over_3.6_angstrom_from_the_semiconductors": 52, "structure_from_the_learned_potential": {"lattice_angstrom": [[7.707, 0.0, 0.0], [0.0, 7.707, 0.0], [-1.925, -1.921, 36.115]], "species": ["B", "B", "B", "B", "B", "B", "B", "B", "B", "B", "B", "B", "B", "B", "B", "B", "Y", "Y", "B", "B", "B", "B", "B", "B", "B", "B", "P", "P", "P", "P", "Ga", "Ga", "Ga", "Ga", "P", "P", "P", "P", "Ga", "Ga", "Ga", "Ga", "P", "P", "P", "P", "Ga", "Ga", "Ga", "Ga", "P", "P", "P", "P", "Ga", "Ga", "Ga", "Ga", "P", "P", "P", "P", "Ga", "Ga", "Ga", "Ga", "P", "P", "P", "P", "Ga", "Ga", "Ga", "Ga", "P", "P", "P", "P", "Ga", "Ga", "Ga", "Ga", "P", "P", "P", "P", "Ga", "Ga", "Ga", "Ga", "P", "P", "P", "P", "B", "B", "B", "B", "B", "B", "B", "B", "Y", "Y", "B", "B", "B", "B", "B", "B", "B", "B", "B", "B", "B", "B", "B", "B", "B", "B", "B", "B", "B", "B", "B", "B", "B", "B", "Y", "Y", "B", "B", "B", "B", "B", "B", "B", "B", "B", "B", "B", "B", "B", "B", "B", "B", "B", "B", "B", "B", "B", "B", "B", "B", "Y", "Y"], "cartesian_positions_angstrom": [[3.246, 1.92, -14.376], [4.471, 5.775, -14.374], [7.1, 5.774, -14.376], [0.617, 1.921, -14.374], [5.786, 7.081, -14.264], [1.932, 3.227, -14.264], [1.931, 0.613, -14.266], [5.785, 4.467, -14.266], [4.48, 1.922, -13.124], [0.627, 5.776, -13.124], [7.089, 1.922, -13.121], [3.235, 5.775, -13.121], [5.784, 0.616, -12.978], [1.93, 7.078, -12.979], [5.784, 3.225, -12.979], [1.93, 4.47, -12.978], [1.931, 1.918, -12.039], [5.784, 5.772, -12.039], [0.54, 7.046, -11.85], [4.393, 3.193, -11.851], [4.393, 0.648, -11.85], [3.32, 4.501, -11.85], [0.539, 4.501, -11.851], [7.174, 0.647, -11.85], [3.318, 7.049, -11.85], [7.171, 3.196, -11.85], [0.343, 5.774, -10.337], [4.197, 1.923, -10.337], [3.515, 5.776, -10.337], [7.368, 1.923, -10.337], [5.777, 5.784, -9.021], [1.923, 1.926, -9.021], [1.928, 5.782, -8.65], [5.782, 1.929, -8.65], [1.926, 0.08, -7.495], [5.78, 7.63, -7.494], [1.926, 3.774, -7.496], [5.78, 3.935, -7.497], [3.854, 3.854, -6.119], [3.853, 0.002, -6.118], [-0.001, 3.855, -6.119], [0.0, 0.0, -6.119], [3.854, 5.781, -4.769], [3.854, 1.927, -4.769], [0.0, 5.781, -4.769], [0.0, 1.927, -4.769], [5.781, 1.927, -3.406], [5.781, 5.781, -3.406], [1.927, 1.927, -3.406], [1.927, 5.781, -3.406], [5.781, 3.854, -2.044], [5.781, 0.0, -2.044], [1.927, 3.854, -2.044], [1.927, 0.0, -2.044], [0.0, 0.0, -0.681], [0.0, 3.854, -0.681], [3.854, 0.0, -0.681], [3.854, 3.854, -0.681], [0.0, 1.927, 0.681], [0.0, 5.781, 0.681], [3.854, 1.927, 0.681], [3.854, 5.781, 0.681], [1.927, 5.781, 2.044], [1.927, 1.927, 2.044], [5.781, 5.781, 2.044], [5.781, 1.927, 2.044], [1.927, 0.0, 3.406], [1.927, 3.854, 3.406], [5.781, 0.0, 3.406], [5.781, 3.854, 3.406], [3.854, 3.854, 4.769], [3.854, 0.0, 4.769], [7.708, 3.854, 4.769], [7.708, 0.0, 4.769], [3.853, 5.766, 6.14], [3.854, 1.939, 6.141], [7.707, 5.793, 6.141], [7.707, 1.913, 6.14], [5.782, 1.928, 7.49], [1.927, 1.928, 7.49], [5.78, 5.782, 7.49], [1.928, 5.781, 7.49], [5.86, 3.854, 8.865], [2.006, 7.707, 8.865], [5.699, 7.707, 8.865], [1.846, 3.853, 8.865], [-0.001, 7.707, 10.022], [3.853, 3.853, 10.022], [3.853, 7.701, 10.387], [-0.001, 3.847, 10.387], [0.007, 1.592, 11.702], [3.86, 5.445, 11.702], [3.86, 2.261, 11.704], [0.006, 6.115, 11.704], [2.585, 2.467, 13.215], [6.439, 6.321, 13.214], [5.135, 2.465, 13.216], [1.279, 1.393, 13.218], [1.281, 6.319, 13.216], [6.443, 1.392, 13.217], [2.589, 5.246, 13.217], [5.132, 5.247, 13.218], [3.861, 0.002, 13.41], [0.007, 3.856, 13.41], [2.562, 3.856, 14.347], [1.309, 0.001, 14.344], [5.163, 3.855, 14.344], [6.416, 0.002, 14.347], [3.861, 2.549, 14.486], [0.007, 6.403, 14.486], [0.008, 1.306, 14.489], [3.861, 5.16, 14.489], [2.553, 0.002, 15.63], [6.406, 3.856, 15.63], [5.171, 0.003, 15.634], [1.317, 3.857, 15.634], [3.861, 6.398, 15.738], [0.007, 2.544, 15.738], [0.006, 5.168, 15.737], [3.86, 1.314, 15.737], [2.51, 6.436, 16.908], [6.364, 2.582, 16.908], [2.509, 1.274, 16.908], [6.363, 5.128, 16.908], [5.212, 1.28, 16.908], [1.358, 5.134, 16.908], [5.212, 6.432, 16.909], [1.358, 2.578, 16.909], [3.861, 3.854, 16.854], [0.008, 0.001, 16.854], [5.081, 0.002, 18.202], [1.228, 3.855, 18.202], [3.86, 1.361, 18.065], [0.006, 5.215, 18.065], [3.861, 6.348, 18.066], [0.008, 2.494, 18.066], [2.641, 0.001, 18.205], [6.494, 3.855, 18.205], [0.005, 6.486, 19.279], [3.859, 2.632, 19.279], [6.353, 0.001, 19.417], [2.499, 3.855, 19.417], [0.006, 1.222, 19.279], [3.859, 5.076, 19.279], [1.366, 0.001, 19.418], [5.22, 3.854, 19.418], [6.439, 6.356, 20.572], [2.585, 2.503, 20.573], [6.439, 1.352, 20.573], [2.585, 5.206, 20.573], [1.28, 1.354, 20.573], [5.134, 5.208, 20.573], [1.282, 6.356, 20.574], [5.135, 2.502, 20.574], [0.007, 3.853, 20.63], [3.86, -0.0, 20.63]]}, "structure_relaxed_in_r2scan": {"lattice_angstrom": [[7.707, 0.0, 0.0], [0.0, 7.707, 0.0], [-1.923, -1.923, 36.111]], "species": ["B", "B", "B", "B", "B", "B", "B", "B", "B", "B", "B", "B", "B", "B", "B", "B", "Y", "Y", "B", "B", "B", "B", "B", "B", "B", "B", "P", "P", "P", "P", "Ga", "Ga", "Ga", "Ga", "P", "P", "P", "P", "Ga", "Ga", "Ga", "Ga", "P", "P", "P", "P", "Ga", "Ga", "Ga", "Ga", "P", "P", "P", "P", "Ga", "Ga", "Ga", "Ga", "P", "P", "P", "P", "Ga", "Ga", "Ga", "Ga", "P", "P", "P", "P", "Ga", "Ga", "Ga", "Ga", "P", "P", "P", "P", "Ga", "Ga", "Ga", "Ga", "P", "P", "P", "P", "Ga", "Ga", "Ga", "Ga", "P", "P", "P", "P", "B", "B", "B", "B", "B", "B", "B", "B", "Y", "Y", "B", "B", "B", "B", "B", "B", "B", "B", "B", "B", "B", "B", "B", "B", "B", "B", "B", "B", "B", "B", "B", "B", "B", "B", "Y", "Y", "B", "B", "B", "B", "B", "B", "B", "B", "B", "B", "B", "B", "B", "B", "B", "B", "B", "B", "B", "B", "B", "B", "B", "B", "Y", "Y"], "cartesian_positions_angstrom": [[3.25, 1.924, -14.396], [4.463, 5.778, -14.395], [7.104, 5.778, -14.396], [0.609, 1.924, -14.395], [5.783, 7.092, -14.317], [1.93, 3.239, -14.317], [1.93, 0.608, -14.317], [5.783, 4.462, -14.317], [4.466, 1.924, -13.14], [0.612, 5.778, -13.14], [7.1, 1.924, -13.14], [3.246, 5.778, -13.14], [5.783, 0.618, -12.995], [1.929, 7.083, -12.995], [5.783, 3.229, -12.995], [1.929, 4.472, -12.995], [1.929, 1.924, -12.046], [5.782, 5.778, -12.046], [0.532, 7.042, -11.874], [4.386, 3.188, -11.873], [4.385, 0.661, -11.874], [3.326, 4.514, -11.874], [0.532, 4.515, -11.874], [7.18, 0.66, -11.874], [3.326, 7.042, -11.874], [7.18, 3.188, -11.874], [0.342, 5.779, -10.333], [4.196, 1.925, -10.333], [3.515, 5.779, -10.334], [7.369, 1.925, -10.334], [5.781, 5.78, -9.026], [1.928, 1.927, -9.026], [1.929, 5.78, -8.651], [5.782, 1.927, -8.651], [1.928, 0.079, -7.497], [5.781, 7.628, -7.497], [1.928, 3.775, -7.496], [5.781, 3.933, -7.496], [3.854, 3.854, -6.132], [3.854, -0.0, -6.132], [0.001, 3.854, -6.132], [0.001, -0.0, -6.132], [3.854, 5.781, -4.769], [3.854, 1.927, -4.769], [0.0, 5.781, -4.769], [0.0, 1.927, -4.769], [5.781, 1.927, -3.406], [5.781, 5.781, -3.406], [1.927, 1.927, -3.406], [1.927, 5.781, -3.406], [5.781, 3.854, -2.044], [5.781, 0.0, -2.044], [1.927, 3.854, -2.044], [1.927, 0.0, -2.044], [0.0, 0.0, -0.681], [0.0, 3.854, -0.681], [3.854, 0.0, -0.681], [3.854, 3.854, -0.681], [0.0, 1.927, 0.681], [0.0, 5.781, 0.681], [3.854, 1.927, 0.681], [3.854, 5.781, 0.681], [1.927, 5.781, 2.044], [1.927, 1.927, 2.044], [5.781, 5.781, 2.044], [5.781, 1.927, 2.044], [1.927, 0.0, 3.406], [1.927, 3.854, 3.406], [5.781, 0.0, 3.406], [5.781, 3.854, 3.406], [3.854, 3.854, 4.769], [3.854, 0.0, 4.769], [7.708, 3.854, 4.769], [7.708, 0.0, 4.769], [3.855, 5.767, 6.132], [3.855, 1.941, 6.132], [7.709, 5.795, 6.132], [7.709, 1.913, 6.132], [5.782, 1.928, 7.496], [1.929, 1.928, 7.496], [5.782, 5.781, 7.496], [1.928, 5.781, 7.496], [5.864, 3.855, 8.861], [2.01, 7.708, 8.861], [5.702, 7.708, 8.861], [1.848, 3.854, 8.861], [0.002, 7.708, 10.015], [3.856, 3.855, 10.015], [3.856, 7.708, 10.392], [0.003, 3.854, 10.392], [0.005, 1.588, 11.7], [3.859, 5.442, 11.7], [3.859, 2.267, 11.698], [0.005, 6.121, 11.698], [2.596, 2.457, 13.24], [6.45, 6.311, 13.24], [5.123, 2.457, 13.24], [1.27, 1.398, 13.24], [1.269, 6.31, 13.24], [6.45, 1.398, 13.24], [2.596, 5.251, 13.24], [5.124, 5.251, 13.24], [3.86, 0.001, 13.412], [0.006, 3.854, 13.412], [2.554, 3.854, 14.362], [1.312, 0.001, 14.361], [5.166, 3.854, 14.361], [6.408, 0.001, 14.361], [3.86, 2.538, 14.506], [0.006, 6.391, 14.506], [0.006, 1.318, 14.506], [3.86, 5.172, 14.506], [2.545, 0.001, 15.684], [6.399, 3.854, 15.684], [5.175, 0.0, 15.683], [1.322, 3.854, 15.684], [3.86, 6.388, 15.762], [0.007, 2.534, 15.762], [0.006, 5.175, 15.762], [3.86, 1.321, 15.762], [2.512, 6.414, 16.919], [6.366, 2.56, 16.919], [2.512, 1.295, 16.92], [6.366, 5.148, 16.92], [5.209, 1.294, 16.92], [1.355, 5.148, 16.92], [5.209, 6.414, 16.92], [1.355, 2.561, 16.92], [3.862, 3.855, 16.809], [0.008, 0.001, 16.81], [5.049, 0.001, 18.204], [1.196, 3.854, 18.204], [3.86, 1.392, 18.055], [0.006, 5.246, 18.056], [3.86, 6.317, 18.056], [0.006, 2.464, 18.056], [2.67, 0.001, 18.204], [6.524, 3.854, 18.204], [0.006, 6.518, 19.274], [3.86, 2.664, 19.274], [6.322, 0.001, 19.422], [2.468, 3.854, 19.422], [0.006, 1.19, 19.275], [3.86, 5.044, 19.275], [1.397, 0.0, 19.422], [5.251, 3.854, 19.422], [6.42, 6.359, 20.558], [2.566, 2.506, 20.558], [6.419, 1.349, 20.558], [2.566, 5.203, 20.558], [1.3, 1.349, 20.558], [5.154, 5.203, 20.558], [1.3, 6.359, 20.558], [5.154, 2.506, 20.558], [0.006, 3.853, 20.668], [3.86, -0.0, 20.668]]}}, {"contact_face": "(111)", "contact_strains_percent": [2.9, -1.0], "area_angstrom2": 74.3, "formula": "B126Ga40P46Y12", "electron_barrier_eV": 1.42, "hole_barrier_eV": 0.81, "interface_energy_J_per_m2": 1.47, "rough_electron_barriers_at_the_semiconductors_upper_and_lower_faces_from_the_field_in_its_middle_eV": [1.29, 1.55], "k_mesh": [6, 2, 1], "largest_force_eV_per_angstrom": 0.096, "relaxation_settled": true, "thickest_mixed_layer_angstrom": 0.0, "contact_atoms": 138, "contact_atoms_over_3.6_angstrom_from_the_semiconductors": 96, "structure_from_the_learned_potential": {"lattice_angstrom": [[3.854, 3.854, 0.0], [-11.561, 7.707, 0.0], [3.723, -3.506, 39.356]], "species": ["B", "B", "B", "B", "B", "B", "B", "B", "B", "B", "B", "B", "B", "B", "B", "B", "B", "B", "B", "B", "B", "B", "B", "B", "B", "B", "B", "Y", "Y", "Y", "B", "B", "B", "B", "B", "B", "B", "B", "B", "P", "P", "P", "P", "P", "P", "Ga", "Ga", "Ga", "Ga", "Ga", "P", "P", "P", "P", "P", "Ga", "Ga", "Ga", "Ga", "Ga", "P", "P", "P", "P", "P", "Ga", "Ga", "Ga", "Ga", "Ga", "P", "P", "P", "P", "P", "Ga", "Ga", "Ga", "Ga", "Ga", "P", "P", "P", "P", "P", "Ga", "Ga", "Ga", "Ga", "Ga", "P", "P", "P", "P", "P", "Ga", "Ga", "Ga", "Ga", "Ga", "P", "P", "P", "P", "P", "Ga", "Ga", "Ga", "Ga", "Ga", "P", "P", "P", "P", "P", "Ga", "Ga", "Ga", "Ga", "Ga", "P", "P", "P", "P", "P", "B", "B", "B", "B", "B", "B", "B", "B", "B", "Y", "Y", "Y", "B", "B", "B", "B", "B", "B", "B", "B", "B", "B", "B", "B", "B", "B", "B", "B", "B", "B", "B", "B", "B", "B", "B", "B", "B", "B", "B", "B", "B", "B", "B", "B", "B", "B", "B", "B", "Y", "Y", "Y", "B", "B", "B", "B", "B", "B", "B", "B", "B", "B", "B", "B", "B", "B", "B", "B", "B", "B", "B", "B", "B", "B", "B", "B", "B", "B", "B", "B", "B", "B", "B", "B", "B", "B", "B", "B", "Y", "Y", "Y", "B", "B", "B", "B", "B", "B", "B", "B", "B"], "cartesian_positions_angstrom": [[-1.465, 3.95, -14.828], [1.985, 3.035, -14.798], [1.57, 4.772, -14.793], [0.689, 1.744, -14.776], [-7.91, 10.338, -14.794], [-5.778, 8.162, -14.774], [-3.147, 4.378, -14.785], [-1.061, 2.18, -14.749], [-2.288, 7.327, -14.7], [-8.743, 7.329, -14.705], [-5.345, 6.484, -14.792], [-7.513, 8.598, -14.684], [-10.48, 7.767, -14.711], [-3.566, 6.116, -14.656], [-4.406, 3.041, -14.679], [-0.14, 5.201, -14.679], [-4.458, 9.431, -14.636], [-6.605, 5.178, -14.604], [1.199, 3.74, -13.368], [-0.541, 4.095, -13.325], [-6.436, 8.896, -13.275], [-0.046, 2.38, -13.289], [-7.012, 10.591, -13.272], [-5.134, 3.84, -13.219], [-9.082, 6.372, -13.194], [-3.758, 5.066, -13.22], [-5.466, 5.61, -13.23], [-2.709, 2.616, -12.639], [-9.277, 9.007, -12.633], [-3.945, 7.793, -12.508], [-7.971, 6.683, -11.873], [-6.308, 6.59, -12.123], [2.068, 4.072, -11.926], [-1.052, 4.861, -11.89], [-0.363, 1.323, -11.9], [-1.447, 6.624, -11.866], [-6.905, 8.117, -11.807], [-2.751, 5.387, -11.816], [-7.839, 11.109, -11.847], [0.503, 4.283, -10.628], [-7.469, 9.636, -10.492], [-7.8, 5.592, -10.255], [-4.269, 3.159, -10.248], [0.047, 2.15, -10.196], [-3.818, 5.336, -10.118], [-9.442, 9.54, -8.978], [-5.88, 5.838, -8.939], [-5.759, 9.642, -8.841], [-2.017, 1.848, -8.95], [-1.988, 5.872, -8.707], [-5.801, 7.714, -7.512], [-9.616, 7.71, -7.511], [1.995, 3.784, -7.541], [-1.908, 3.815, -7.514], [-5.852, 3.957, -7.419], [-7.69, 11.572, -6.129], [-3.904, 7.719, -6.095], [-7.705, 7.701, -6.128], [0.035, 3.822, -6.154], [-3.853, 3.867, -6.134], [0.0, 1.927, -4.769], [-7.708, 5.781, -4.769], [-7.708, 9.634, -4.769], [0.0, 5.781, -4.769], [-3.854, 5.781, -4.769], [-5.781, 9.634, -3.406], [-1.927, 5.781, -3.406], [-5.781, 5.781, -3.406], [1.927, 1.927, -3.406], [-1.927, 1.927, -3.406], [-9.634, 7.708, -2.044], [-1.927, 7.708, -2.044], [-5.781, 7.708, -2.044], [1.927, 3.854, -2.044], [-1.927, 3.854, -2.044], [-3.854, 7.708, -0.681], [0.0, 3.854, -0.681], [-3.854, 3.854, -0.681], [-7.708, 7.708, -0.681], [3.854, 3.854, -0.681], [-7.708, 5.781, 0.681], [0.0, 5.781, 0.681], [-3.854, 5.781, 0.681], [-7.708, 9.634, 0.681], [0.0, 1.927, 0.681], [-1.927, 5.781, 2.044], [-9.634, 9.634, 2.044], [-1.927, 1.927, 2.044], [-5.781, 5.781, 2.044], [-5.781, 9.634, 2.044], [-1.927, 7.708, 3.406], [1.927, 3.854, 3.406], [-1.927, 3.854, 3.406], [-5.781, 7.708, 3.406], [-9.634, 7.708, 3.406], [0.0, 3.854, 4.769], [-7.708, 7.708, 4.769], [3.854, 3.854, 4.769], [-3.854, 3.854, 4.769], [-3.854, 7.708, 4.769], [0.006, 5.8, 6.163], [-7.739, 9.616, 6.11], [-0.019, 1.946, 6.1], [-3.837, 5.781, 6.172], [-7.678, 5.759, 6.134], [-5.791, 9.523, 7.417], [1.882, 1.943, 7.454], [-1.894, 1.984, 7.497], [-1.905, 5.832, 7.559], [-5.765, 5.776, 7.551], [-9.737, 7.629, 8.645], [1.934, 3.9, 8.844], [-1.806, 3.885, 8.922], [-5.797, 7.692, 8.926], [-5.757, 3.885, 8.988], [-7.896, 7.616, 10.029], [-7.683, 11.458, 10.153], [-3.731, 3.919, 10.243], [0.116, 3.989, 10.331], [-3.852, 7.782, 10.403], [0.673, 1.846, 11.416], [-8.568, 9.439, 11.496], [-8.394, 5.898, 11.506], [-3.842, 5.784, 11.677], [0.299, 5.969, 11.814], [-1.978, 1.878, 13.103], [-0.162, 1.544, 13.13], [-7.812, 6.654, 13.15], [-1.202, 6.464, 13.16], [-8.212, 8.436, 13.159], [-2.801, 7.025, 13.24], [-2.623, 5.384, 13.239], [2.502, 4.208, 13.458], [-6.653, 7.86, 13.454], [-6.652, 10.608, 13.799], [-5.378, 5.477, 13.895], [-0.27, 4.137, 13.934], [-3.699, 7.806, 14.49], [-2.954, 4.302, 14.527], [-5.413, 8.146, 14.524], [0.833, 1.802, 14.54], [-8.098, 5.69, 14.554], [-8.987, 9.008, 14.549], [2.18, 3.013, 14.564], [-2.484, 2.59, 14.572], [-4.21, 3.009, 14.598], [-4.106, 6.748, 15.929], [-6.231, 8.961, 15.935], [0.611, 0.732, 15.966], [-3.709, 5.057, 15.977], [-7.918, 9.365, 15.95], [-1.964, 4.615, 16.024], [3.201, 3.37, 16.01], [-2.797, 8.022, 16.034], [1.014, 5.458, 16.022], [-9.191, 8.056, 16.052], [1.44, 3.788, 16.008], [-7.049, 5.938, 15.998], [-5.824, 7.2, 16.029], [-1.511, 2.867, 16.038], [-8.781, 6.372, 16.058], [-0.722, 5.857, 16.035], [-4.977, 3.743, 16.047], [0.17, 2.465, 16.073], [-4.737, 7.473, 17.451], [0.277, 6.196, 17.483], [-10.024, 8.788, 17.455], [-3.538, 8.84, 17.457], [-2.24, 3.589, 17.489], [-8.654, 10.005, 17.449], [-5.289, 9.178, 17.456], [-3.964, 4.081, 17.472], [1.207, 2.83, 17.489], [-2.397, 6.341, 18.16], [-1.108, 1.214, 18.172], [-7.538, 7.629, 18.149], [-4.704, 4.729, 18.853], [0.517, 3.532, 18.87], [-5.952, 9.916, 18.837], [-6.41, 5.266, 18.86], [-1.234, 3.872, 18.879], [-7.698, 10.304, 18.864], [-5.032, 6.48, 18.856], [-0.015, 5.24, 18.897], [-10.301, 7.782, 18.842], [-3.662, 5.112, 20.243], [1.449, 3.771, 20.379], [-8.832, 6.313, 20.318], [-4.928, 3.801, 20.38], [0.149, 2.492, 20.279], [-6.298, 8.902, 20.269], [-4.116, 6.828, 20.349], [1.067, 5.535, 20.318], [-9.272, 8.06, 20.29], [-2.843, 8.043, 20.291], [-1.573, 2.948, 20.373], [-8.041, 9.298, 20.298], [-7.144, 5.914, 20.351], [-1.972, 4.707, 20.276], [3.126, 3.335, 20.346], [-5.873, 7.223, 20.252], [-0.658, 5.969, 20.401], [0.546, 0.8, 20.308], [-5.774, 4.529, 21.779], [-0.471, 3.222, 21.789], [-7.041, 9.64, 21.741], [-4.39, 5.716, 21.758], [0.719, 4.61, 21.799], [-9.574, 7.056, 21.754], [-6.096, 6.283, 21.751], [-1.034, 4.925, 21.797], [-7.44, 11.382, 21.782], [-3.282, 3.38, 22.497], [1.855, 2.094, 22.477], [-4.572, 8.511, 22.451], [-1.672, 5.676, 23.181], [-0.459, 0.48, 23.173], [-6.832, 6.953, 23.119], [-3.417, 6.005, 23.176], [1.699, 4.912, 23.22], [-8.574, 7.332, 23.128], [-2.204, 7.385, 23.183], [-0.742, 2.229, 23.2], [-7.337, 8.671, 23.151]]}, "structure_relaxed_in_r2scan": {"lattice_angstrom": [[3.854, 3.854, 0.0], [-11.561, 7.707, 0.0], [3.741, -3.491, 39.386]], "species": ["B", "B", "B", "B", "B", "B", "B", "B", "B", "B", "B", "B", "B", "B", "B", "B", "B", "B", "B", "B", "B", "B", "B", "B", "B", "B", "B", "Y", "Y", "Y", "B", "B", "B", "B", "B", "B", "B", "B", "B", "P", "P", "P", "P", "P", "P", "Ga", "Ga", "Ga", "Ga", "Ga", "P", "P", "P", "P", "P", "Ga", "Ga", "Ga", "Ga", "Ga", "P", "P", "P", "P", "P", "Ga", "Ga", "Ga", "Ga", "Ga", "P", "P", "P", "P", "P", "Ga", "Ga", "Ga", "Ga", "Ga", "P", "P", "P", "P", "P", "Ga", "Ga", "Ga", "Ga", "Ga", "P", "P", "P", "P", "P", "Ga", "Ga", "Ga", "Ga", "Ga", "P", "P", "P", "P", "P", "Ga", "Ga", "Ga", "Ga", "Ga", "P", "P", "P", "P", "P", "Ga", "Ga", "Ga", "Ga", "Ga", "P", "P", "P", "P", "P", "B", "B", "B", "B", "B", "B", "B", "B", "B", "Y", "Y", "Y", "B", "B", "B", "B", "B", "B", "B", "B", "B", "B", "B", "B", "B", "B", "B", "B", "B", "B", "B", "B", "B", "B", "B", "B", "B", "B", "B", "B", "B", "B", "B", "B", "B", "B", "B", "B", "Y", "Y", "Y", "B", "B", "B", "B", "B", "B", "B", "B", "B", "B", "B", "B", "B", "B", "B", "B", "B", "B", "B", "B", "B", "B", "B", "B", "B", "B", "B", "B", "B", "B", "B", "B", "B", "B", "B", "B", "Y", "Y", "Y", "B", "B", "B", "B", "B", "B", "B", "B", "B"], "cartesian_positions_angstrom": [[-1.505, 3.902, -14.771], [1.948, 3.003, -14.782], [1.528, 4.75, -14.789], [0.665, 1.725, -14.774], [-7.946, 10.304, -14.747], [-5.743, 8.164, -14.701], [-3.17, 4.317, -14.724], [-1.077, 2.154, -14.766], [-2.322, 7.328, -14.691], [-8.76, 7.328, -14.705], [-5.325, 6.504, -14.711], [-7.51, 8.582, -14.736], [-10.5, 7.754, -14.721], [-3.572, 6.08, -14.698], [-4.45, 3.028, -14.728], [-0.186, 5.187, -14.734], [-4.465, 9.449, -14.684], [-6.624, 5.192, -14.666], [1.191, 3.73, -13.359], [-0.53, 4.147, -13.313], [-6.536, 8.91, -13.276], [-0.078, 2.397, -13.305], [-7.025, 10.618, -13.264], [-5.117, 3.8, -13.229], [-9.103, 6.34, -13.216], [-3.798, 5.099, -13.231], [-5.545, 5.548, -13.216], [-2.73, 2.61, -12.621], [-9.295, 9.014, -12.596], [-3.987, 7.789, -12.493], [-8.033, 6.639, -11.884], [-6.359, 6.536, -12.116], [2.05, 4.073, -11.936], [-1.067, 4.842, -11.87], [-0.388, 1.331, -11.922], [-1.445, 6.631, -11.871], [-6.951, 8.088, -11.827], [-2.768, 5.405, -11.837], [-7.841, 11.115, -11.841], [0.488, 4.238, -10.601], [-7.485, 9.642, -10.476], [-7.823, 5.562, -10.248], [-4.261, 3.156, -10.223], [0.022, 2.126, -10.188], [-3.806, 5.337, -10.115], [-9.467, 9.558, -8.965], [-5.869, 5.855, -8.976], [-5.771, 9.646, -8.82], [-2.05, 1.825, -8.954], [-1.972, 5.873, -8.711], [-5.806, 7.708, -7.51], [-9.615, 7.719, -7.507], [1.987, 3.785, -7.52], [-1.913, 3.815, -7.524], [-5.85, 3.971, -7.439], [-7.692, 11.569, -6.131], [-3.898, 7.72, -6.109], [-7.707, 7.7, -6.127], [0.023, 3.821, -6.161], [-3.857, 3.869, -6.148], [0.0, 1.927, -4.769], [-7.708, 5.781, -4.769], [-7.708, 9.634, -4.769], [0.0, 5.781, -4.769], [-3.854, 5.781, -4.769], [-5.781, 9.634, -3.406], [-1.927, 5.781, -3.406], [-5.781, 5.781, -3.406], [1.927, 1.927, -3.406], [-1.927, 1.927, -3.406], [-9.634, 7.708, -2.044], [-1.927, 7.708, -2.044], [-5.781, 7.708, -2.044], [1.927, 3.854, -2.044], [-1.927, 3.854, -2.044], [-3.854, 7.708, -0.681], [0.0, 3.854, -0.681], [-3.854, 3.854, -0.681], [-7.708, 7.708, -0.681], [3.854, 3.854, -0.681], [-7.708, 5.781, 0.681], [0.0, 5.781, 0.681], [-3.854, 5.781, 0.681], [-7.708, 9.634, 0.681], [0.0, 1.927, 0.681], [-1.927, 5.781, 2.044], [-9.634, 9.634, 2.044], [-1.927, 1.927, 2.044], [-5.781, 5.781, 2.044], [-5.781, 9.634, 2.044], [-1.927, 7.708, 3.406], [1.927, 3.854, 3.406], [-1.927, 3.854, 3.406], [-5.781, 7.708, 3.406], [-9.634, 7.708, 3.406], [0.0, 3.854, 4.769], [-7.708, 7.708, 4.769], [3.854, 3.854, 4.769], [-3.854, 3.854, 4.769], [-3.854, 7.708, 4.769], [0.01, 5.799, 6.156], [-7.732, 9.616, 6.115], [-0.015, 1.943, 6.1], [-3.842, 5.78, 6.168], [-7.68, 5.76, 6.136], [-5.788, 9.512, 7.43], [1.886, 1.937, 7.454], [-1.894, 1.984, 7.494], [-1.906, 5.822, 7.549], [-5.767, 5.77, 7.554], [-9.731, 7.626, 8.651], [1.938, 3.898, 8.831], [-1.801, 3.883, 8.918], [-5.787, 7.685, 8.938], [-5.769, 3.868, 8.974], [-7.886, 7.611, 10.039], [-7.69, 11.481, 10.141], [-3.74, 3.908, 10.212], [0.126, 3.984, 10.328], [-3.842, 7.788, 10.429], [0.68, 1.852, 11.423], [-8.576, 9.429, 11.488], [-8.425, 5.906, 11.518], [-3.858, 5.75, 11.655], [0.303, 5.978, 11.798], [-1.984, 1.915, 13.108], [-0.159, 1.57, 13.146], [-7.799, 6.663, 13.172], [-1.243, 6.474, 13.175], [-8.209, 8.474, 13.175], [-2.83, 7.043, 13.277], [-2.668, 5.385, 13.241], [2.503, 4.245, 13.48], [-6.658, 7.871, 13.465], [-6.661, 10.625, 13.784], [-5.39, 5.496, 13.88], [-0.274, 4.173, 13.909], [-3.742, 7.806, 14.497], [-2.994, 4.338, 14.552], [-5.452, 8.187, 14.563], [0.835, 1.827, 14.56], [-8.086, 5.692, 14.571], [-8.968, 9.067, 14.556], [2.158, 3.056, 14.578], [-2.509, 2.614, 14.579], [-4.228, 3.009, 14.6], [-4.12, 6.787, 15.981], [-6.26, 8.967, 15.997], [0.584, 0.772, 15.995], [-3.71, 5.099, 16.022], [-7.946, 9.366, 16.001], [-1.975, 4.655, 16.022], [3.187, 3.383, 16.01], [-2.801, 8.072, 15.984], [1.002, 5.479, 16.029], [-9.242, 8.064, 16.008], [1.417, 3.803, 16.037], [-7.1, 5.963, 16.041], [-5.853, 7.208, 16.04], [-1.532, 2.915, 16.028], [-8.843, 6.392, 16.015], [-0.725, 5.909, 16.062], [-4.984, 3.813, 16.003], [0.141, 2.509, 16.054], [-4.825, 7.5, 17.479], [0.3, 6.204, 17.506], [-9.99, 8.786, 17.466], [-3.536, 8.784, 17.471], [-2.258, 3.644, 17.488], [-8.683, 10.078, 17.474], [-5.275, 9.238, 17.474], [-3.999, 4.085, 17.483], [1.145, 2.812, 17.499], [-2.409, 6.367, 18.18], [-1.134, 1.235, 18.195], [-7.553, 7.656, 18.173], [-4.683, 4.777, 18.87], [0.455, 3.5, 18.888], [-5.975, 9.925, 18.858], [-6.414, 5.217, 18.869], [-1.28, 3.941, 18.891], [-7.715, 10.367, 18.871], [-5.12, 6.518, 18.87], [0.026, 5.234, 18.905], [-10.278, 7.805, 18.865], [-3.684, 5.082, 20.324], [1.445, 3.803, 20.352], [-8.83, 6.364, 20.312], [-4.978, 3.789, 20.342], [0.156, 2.502, 20.341], [-6.268, 8.928, 20.32], [-4.114, 6.823, 20.327], [1.025, 5.55, 20.368], [-9.259, 8.103, 20.313], [-2.868, 8.072, 20.336], [-1.584, 2.941, 20.359], [-8.016, 9.348, 20.311], [-7.156, 5.961, 20.318], [-2.013, 4.68, 20.352], [3.119, 3.386, 20.351], [-5.86, 7.252, 20.331], [-0.721, 5.973, 20.358], [0.561, 0.827, 20.34], [-5.719, 4.516, 21.803], [-0.558, 3.247, 21.814], [-7.028, 9.659, 21.769], [-4.426, 5.814, 21.784], [0.724, 4.555, 21.826], [-9.579, 7.093, 21.769], [-6.168, 6.247, 21.78], [-1.019, 4.977, 21.82], [-7.45, 11.4, 21.801], [-3.289, 3.396, 22.516], [1.853, 2.108, 22.49], [-4.584, 8.522, 22.469], [-1.715, 5.661, 23.214], [-0.428, 0.535, 23.2], [-6.868, 6.943, 23.154], [-3.453, 6.094, 23.185], [1.701, 4.856, 23.229], [-8.601, 7.374, 23.163], [-2.164, 7.392, 23.208], [-0.828, 2.275, 23.217], [-7.317, 8.678, 23.156]]}}], "notes_on_the_results": {"notes": ["in cells 1 and 2 the two interfaces together are rich in the semiconductor's anions, as the search could choose among a face's endings and add atoms; a real contact with fewer to draw on could have another barrier", "the search could add or remove atoms at the chemical potentials given, as if from a reservoir, and the interface energy includes what that gained; had the two crystals been their only source, with pure elements left over, the same cells would give 1.99 J/m², or less if those elements reacted in turn"]}, "run_times": ["structure search with the learned potential PET-MAD, 2 runs (156 to 224 atoms): 798 to 1,361 s each on 16 vCPUs (AMD EPYC).", "r²SCAN relaxation in our DFT code, 2 runs (156 to 224 atoms): 62 to 694 s each on 16 vCPUs (AMD EPYC).", "r²SCAN single point in our DFT code (156 atoms): 509 s on 16 vCPUs (AMD EPYC).", "r²SCAN single point in our DFT code (224 atoms): 279 s on 16 vCPUs (Intel Xeon)."]}